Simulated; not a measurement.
{"formula": "Na2MnFeF7", "space_group": "Imma", "property": "magnetic ground state among collinear orders", "method": {"name": "r²SCAN+U (U = 1.7 eV on Mn and 2.5 eV on Fe)", "program": "dft", "known_error": "On oxides and halides with a U in our tests, it told rightly whether a magnet has a net moment or is an antiferromagnet in 158 of 184, missed measured ordered moments by 0.3 μB on average, and gave an order to 10 of 11 that really have none. Its competing phases and elements may have used any of our builds. Put on one zero, their energies agreed within 0.13 meV per atom in nine of ten, but about one magnetic run in fifty ended in another state."}, "notes": ["The moments are spins alone, and a site's is that within a sphere whose radius is about 0.4 of its atom's shortest bond.", "A label such as F1 counts that element's sites, in the structure's order.", "In our tests on five chlorides and bromides, the gap in r²SCAN with a U was up to 1.5 eV too narrow. We have tested no fluoride, whose gap may be several eV too narrow."], "caution": "Some of these results are doubtful; see the notes after them.", "values": {"magnetic_order": "ferrimagnetic", "kind_of_order_is_decided_in_this_method": true, "net_moment_μB_per_formula_unit": 0.0, "site_moments_μB": {"Mn": 4.16, "Fe": -4.05, "F1": 0.06, "F2": -0.08, "F3": -0.06}, "list_of_orders": [{"order": "the ground state's order (spins opposed in none of the Mn–Mn pairs at 3.67 Å, all of the Fe–Mn pairs at 3.73 Å and none of the Fe–Fe pairs at 5.28 Å)", "energy_meV_per_magnetic_atom": -69}, {"order": "spins opposed in half of the Mn–Mn pairs at 3.67 Å, 3/4 of the Fe–Mn pairs at 3.73 Å and half of the Fe–Fe pairs at 5.28 Å", "energy_meV_per_magnetic_atom": -55}, {"order": "spins opposed in all of the Mn–Mn pairs at 3.67 Å, half of the Fe–Mn pairs at 3.73 Å and all of the Fe–Fe pairs at 5.28 Å", "energy_meV_per_magnetic_atom": -41}, {"order": "parallel spins", "energy_meV_per_magnetic_atom": 0}]}, "structure": {"cell": {"a": 7.35, "b": 10.548, "c": 7.552}, "sites": [["Na", "4a", 0, 0, 0], ["Na", "4c", 0.25, 0.25, 0.25], ["Mn", "4d", 0.25, 0.25, 0.75], ["Fe", "4b", 0, 0, 0.5], ["F", "4e", 0, 0.25, 0.8713], ["F", "8h", 0, 0.0866, 0.268], ["F", "16j", 0.1952, 0.115, 0.5584]], "relaxed_in": "r²SCAN+U (U = 1.7 eV on Mn and 2.5 eV on Fe)", "starting_structure": "a calculated one from the Materials Project"}, "ground_state": {"method": "r²SCAN+U", "program": "dft", "energy_above_hull_meV_per_atom": 24}, "notes_on_the_results": {"notes": ["By their coarse meshes of k-points, the list's energies can be several meV off.", "Another structure of this formula, one from the Materials Project in space group P3_1, lies 11 meV per atom below the crystal.", "Spins are parallel out to 3.67 Å, and opposed in all of the Fe–Mn pairs at 3.73 Å and in none of the Fe–Fe pairs at 5.27 Å.", "This is the lowest state found from 11 collinear starts. The list's distances and energies, per Mn or Fe atom, are from rougher runs with fewer k-points, on the structure relaxed from parallel spins. With the two compared states relaxed and with the full k-points, this state lies 76 meV per Mn or Fe atom below parallel spins. The list leaves out further states, from −40 up."]}}